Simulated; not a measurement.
{"formula": "C13H32Br2N2O2", "space_group": "P1", "property": "effective masses", "method": {"name": "r²SCAN+rVV10 without spin–orbit coupling or phonons, as the bare bands' conductivity masses, averaged over each edge's carriers at 300 K", "program": "The DFT code and BoltzTraP2 26.3.1"}, "notes": ["A carrier's mass is the harmonic mean over directions.", "The distance to the next band is the least at one k-point, among the states within 0.1 eV of the edge.", "A density-of-states mass gives the effective density of states at 300 K, and can lie under the conductivity mass where a band isn't parabolic.", "Values are capped at 50 mₑ. A heavier mass is only rough, and the interpolation's noise can make it far too light.", "Coordinates of k are in the reciprocal axes of the conventional cell.", "The remaining notes are on the crystal's structure and ground state.", "In a crystal of molecules, the gap in r²SCAN+rVV10 was typically 35 to 45% narrower than by G₀W₀ in our tests."], "caution": "Some of these results are doubtful; see the notes after them.", "structure": {"cell": {"a": 6.812, "b": 6.835, "c": 10.617, "alpha": 103.57, "beta": 93.48, "gamma": 111.69}, "sites": [["C", "1a", 0, 0, 0], ["C", "1a", 0.0091, 0.0575, 0.8698], ["C", "1a", 0.0711, 0.7499, 0.2491], ["C", "1a", 0.1502, 0.6167, 0.1408], ["C", "1a", 0.2042, 0.44, 0.3712], ["C", "1a", 0.2268, 0.8111, 0.3752], ["C", "1a", 0.3586, 0.6242, 0.2062], ["C", "1a", 0.5492, 0.8011, 0.578], ["C", "1a", 0.5579, 0.7519, 0.4321], ["C", "1a", 0.6646, 0.0975, 0.8518], ["C", "1a", 0.6876, 0.741, 0.8366], ["C", "1a", 0.7749, 0.9179, 0.6544], ["C", "1a", 0.7914, 0.7935, 0.9781], ["H", "1a", 0.0712, 0.2318, 0.8763], ["H", "1a", 0.0298, 0.4494, 0.1042], ["H", "1a", 0.0499, 0.3734, 0.307], ["H", "1a", 0.0728, 0.8992, 0.2283], ["H", "1a", 0.0966, 0.9803, 0.8078], ["H", "1a", 0.1435, 0.9739, 0.027], ["H", "1a", 0.1542, 0.7994, 0.4631], ["H", "1a", 0.1794, 0.6842, 0.057], ["H", "1a", 0.1789, 0.4658, 0.4731], ["H", "1a", 0.2503, 0.2899, 0.6762], ["H", "1a", 0.2884, 0.3313, 0.3476], ["H", "1a", 0.3516, 0.9746, 0.3932], ["H", "1a", 0.3942, 0.4794, 0.1717], ["H", "1a", 0.4279, 0.2441, 0.6065], ["H", "1a", 0.458, 0.9026, 0.6032], ["H", "1a", 0.469, 0.6489, 0.6036], ["H", "1a", 0.4923, 0.771, 0.202], ["H", "1a", 0.4959, 0.014, 0.8092], ["H", "1a", 0.5137, 0.683, 0.8215], ["H", "1a", 0.6301, 0.6333, 0.4017], ["H", "1a", 0.6462, 0.9011, 0.4045], ["H", "1a", 0.6819, 0.1292, 0.9583], ["H", "1a", 0.6666, 0.31, 0.4366], ["H", "1a", 0.6874, 0.828, 0.0464], ["H", "1a", 0.7372, 0.6265, 0.7705], ["H", "1a", 0.7368, 0.2496, 0.8245], ["H", "1a", 0.8005, 0.4024, 0.5798], ["H", "1a", 0.8211, 0.6536, 0.9926], ["H", "1a", 0.8563, 0.0795, 0.6395], ["H", "1a", 0.8708, 0.8217, 0.6275], ["H", "1a", 0.9079, 0.6502, 0.2577], ["H", "1a", 0.9946, 0.1317, 0.0791], ["O", "1a", 0.3052, 0.1769, 0.6475], ["O", "1a", 0.6568, 0.3508, 0.5301], ["N", "1a", 0.339, 0.6548, 0.35], ["N", "1a", 0.7793, 0.9543, 0.8], ["Br", "1a", 0.0979, 0.5517, 0.7388], ["Br", "1a", 0.6107, 0.205, 0.2136]], "relaxed_in": "r²SCAN+rVV10", "starting_structure": "a measured one from the Crystallography Open Database"}, "values": {"electron_mass_mₑ": 0.8, "electron_masses_by_direction_mₑ": {"at 10° from [111]": 0.73, "at 15° from b": 0.8, "at 22° from [11−1]": 0.87}, "electron_density_of_states_mass_mₑ": 0.77, "effective_density_of_conduction_states_at_300_K_per_cm3": 1.7e+19, "conduction_bottom_at": "Γ", "distance_to_the_next_conduction_band_eV": 0.64, "hole_mass_mₑ": 21, "hole_masses_by_direction_mₑ": {"at 9° from b": 8.2, "at 12° from the normal to the bc plane": "over 50", "normal to the ab plane": "over 50"}, "hole_density_of_states_mass_mₑ": 15, "effective_density_of_valence_states_at_300_K_per_cm3": 1.5e+21, "valence_top_at": "zone-boundary point k = (0.5, 0, 0)", "distance_to_the_next_valence_band_eV": 0.03}, "ground_state": {"method": "r²SCAN+rVV10", "program": "dft", "energy_above_hull_meV_per_atom": 102, "magnetic_order": "none"}, "notes_on_the_results": {"notes": ["Holes, whose edge lies at the zone-boundary point k = (0.5, 0, 0): 8.21 mₑ at 9° from b, 53 at 12° from the normal to the bc plane and 380 normal to the ab plane, with a harmonic mean of 20.9. Their density-of-states mass, with all bands and valleys, is 15.5 mₑ. At the edge's own wavevector, the next band lies 0.14 eV lower. Among the states within 0.1 eV of the edge, that vertical distance falls to about 0.03 eV.", "The remaining notes are on the crystal's structure and ground state.", "Its volume ends 6% smaller than in the measured structure from which it began. The calculation leaves out thermal and zero-point expansion."], "on_the_method": {"known_error": "We have no test on crystals of molecules or on bands as narrow as its holes', whose masses depend strongly on the functional, and whose real carriers often hop as small polarons."}}, "run_times": {"this_property": ["r²SCAN+rVV10 single point with band energies, 6 runs (51 atoms, 24 k-points): from 5 s (bands at 1 k-point) to 2.4 min (bands at 320 k-points) on 16 vCPUs, summing to 5.5 min.", "BoltzTraP2, band interpolation and Boltzmann transport (51 atoms, 7 bands, 419 irreducible k-points): 5 s on 4 vCPUs (Intel Xeon).", "Together these used 89 vCPU-minutes."]}}